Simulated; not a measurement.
{"formula": "SrPb2OsO6", "space_group": "P2_1/c", "property": "band gap", "method": {"name": "HSE06, without phonons or spin–orbit coupling", "program": "dft", "known_error": "In our one test on a magnet of a 4d or 5d metal HSE06's gap was about 2 eV wider than the measured one, and in 44 magnetic insulators of 3d metals it missed by 0.7 eV on average."}, "notes": ["The least direct gap is taken within one spin.", "Spin–orbit coupling, which is left out, may narrow or close this gap.", "In our tests on 186 insulators with lead, it took 0.3 eV off the gap in the median, and up to 1.4.", "HSE06's band edges were sought on its k-mesh, at points where the ground state's bands lie at or near their edges, and where its own levels pointed to a narrower gap. So a place that symmetry doesn't fix is usually taken from those bands, and is only rough.", "HSE06 with spin–orbit coupling isn't set up here for magnets.", "Coordinates of k are in the reciprocal axes of the conventional cell.", "The remaining notes are on the crystal's structure and ground state.", "Without a U, r²SCAN can turn an insulating oxide or halide with moments into a metal.", "The magnetic orders were compared without spin–orbit coupling, which is strong on Os, and can change which is lowest.", "r²SCAN can give a metal moments that are too large, or that the real one lacks, and can choose the wrong order."], "caution": "Some of these results are doubtful; see the notes after them.", "structure": {"cell": {"a": 5.606, "b": 6.364, "c": 10.115, "beta": 123.24}, "sites": [["Sr", "2a", 0, 0, 0], ["Pb", "4e", 0.2188, 0.0514, 0.7234], ["Os", "2d", 0.5, 0, 0.5], ["O", "4e", 0.1861, 0.1583, 0.4831], ["O", "4e", 0.2574, 0.7394, 0.9313], ["O", "4e", 0.3699, 0.0659, 0.2833]], "relaxed_in": "r²SCAN", "starting_structure": "a calculated one from the Alexandria database"}, "values": {"band_gap_eV": 0.38, "gap_type": "indirect", "valence_top_at": "near k = (0.23, 0.01, −0.09)", "conduction_bottom_at": "near k = (0.12, 0, −0.46)", "least_direct_gap_eV": 0.52, "least_direct_gap_at": "near k = (0.16, 0, −0.2)", "band_gap_with_spin_orbit_eV": null}, "ground_state": {"method": "r²SCAN", "program": "dft", "energy_above_hull_meV_per_atom": 29, "band_gap_eV": 0.0, "band_gap_with_spin_orbit_eV": 0.0, "magnetic_order": "ferromagnetic"}, "notes_on_the_results": {"notes": ["Both edges belong to the majority spin.", "HSE06 can hold up moments and open a false gap in a compound of a 4d or 5d metal that is really a metal, as many ruthenates and molybdates are."]}, "run_times": {"this_property": ["HSE06 single point with band energies, 5 runs (20 atoms, 60 k-points, spin-polarised): from 83 s (bands at 12 k-points) to 4.7 min (bands at 10 k-points) on 16 vCPUs, summing to 18 min.", "HSE06 single point with band energies (20 atoms, 60 k-points, bands at 12 k-points, spin-polarised): 83 s on 32 vCPUs (Intel Xeon).", "PBEsol+U single point, 4 runs (20 atoms, 12 k-points, spin-polarised): 10 to 15 s each on 4 vCPUs (Intel Xeon), summing to 48 s.", "PBEsol+U search for the lowest filling of the orbitals (20 atoms, 12 k-points, spin-polarised, light settings): 1.7 min on 4 vCPUs (Intel Xeon).", "Together these used 5.8 vCPU-hours."]}}